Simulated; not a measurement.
{"formula": "SnRuSbO6", "space_group": "P4_2nm", "property": "altermagnetism and spin splitting", "method": {"name": "r²SCAN", "program": "dft", "known_error": "Its classing of a given order agreed with a second analysis for all 137 antiferromagnets in our tests, so it is as sure as the calculated order and structure."}, "notes": ["These values belong to the calculated collinear order, which may well not be the real one, and another order would have others.", "In the calculated order, spins are opposed in half of the Ru–Ru pairs at 4.67 Å and in half at 5.79 Å. The real crystal's pattern can be another.", "The values leave out spin–orbit coupling.", "The remaining notes are on the crystal's structure and ground state.", "The magnetic orders were compared without spin–orbit coupling, which is strong on Ru, and can change which is lowest.", "r²SCAN can choose the wrong magnetic order, or give one to a crystal that really has none."], "caution": "The crystal's structure or ground state is in some doubt; see the notes after the results.", "values": {"is_altermagnet": false, "largest_spin_moment_within_a_sphere_μB": 0.64, "best_other_order_less_best_altermagnet_meV_per_magnetic_atom": -1.6}, "structure": {"cell": {"a": 4.674, "c": 9.517}, "sites": [["Sn", "2a", 0, 0, 0], ["Ru", "2a", 0, 0, 0.3327], ["Sb", "2a", 0, 0, 0.6664], ["O", "4c", 0.1898, 0.1898, 0.5029], ["O", "4c", 0.1976, 0.1976, 0.1663], ["O", "4c", 0.1947, 0.1947, 0.8294]], "relaxed_in": "r²SCAN", "starting_structure": "a calculated one from the Alexandria database"}, "ground_state": {"method": "r²SCAN", "program": "dft", "energy_above_hull_meV_per_atom": 19, "magnetic_order": "antiferromagnetic", "kind_of_order_is_decided_in_this_method": false}, "notes_on_the_results": {"notes": ["It isn't an altermagnet, since a translation takes one spin's atoms to the other's, which makes the two spins' bands the same at every k-point. Of the orders that were searched, the best altermagnet lies 1.6 meV per Ru higher.", "The remaining notes are on the crystal's structure and ground state.", "The magnetic order is undecided, since the lowest states are too close to rank with confidence.", "The gap depends on the order: in r²SCAN and on the same k-points, another state, with a net moment of 1.0 μB per formula unit, has a gap that is 0.15 eV narrower.", "The ground state's band edges weren't searched for again with spin–orbit coupling, so its gap with that may be too wide.", "Without a U, the gap in r²SCAN of a compound with moments on an open d shell can be several times too narrow."]}}